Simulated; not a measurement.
{"formula": "Ba5Ru2O10", "space_group": "P6_3/mmc", "property": "core-level binding energy in X-ray photoemission", "of": {"line": "Ba 3d5/2"}, "method": {"name": "HSE06 without the valence electrons' spin–orbit coupling, with a core electron taken out of one atom in a supercell of 136 atoms, and the valence electrons relaxed (ΔSCF)", "program": "dft", "known_error": "In our tests without moments, this calculation in HSE06 put 15 measured lines of elements past Ti too low by 0.4 to 2.8 eV, and in our runs it put the 3d lines of Ba and Cs about 5 eV below estimates that add r²SCAN's shift to the metal's measured line, so only differences between one element's crystals should be set against measurements."}, "notes": ["The spins were started in the crystal's antiferromagnetic order.", "Counted from the valence band's top, an energy tells as much of that top as of the atom's charge, and a spectrum that is counted from the Fermi level would lie higher.", "The sites of Ba are numbered as the structure lists them, and a value without a site is the mean over its atoms.", "The energies are the calculation's own, with no measured line to set their scale. In the supercell, the DFT code's search for a lower state of the electrons was off. Satellites, vibrations and surfaces are left out.", "The remaining notes are on the crystal's structure and ground state.", "A real form can lie above another if it is made at high pressure or temperature. DFT can also misrank two forms, as r²SCAN puts rutile above anatase, and hcp Co above bcc.", "r²SCAN can choose the wrong magnetic order, or give one to a crystal that really has none."], "caution": "The crystal's structure or ground state is in some doubt; see the notes after the results.", "structure": {"cell": {"a": 5.969, "c": 17.891}, "sites": [["Ba", "2c", "1/3", "2/3", 0.25], ["Ba", "4e", 0, 0, 0.1355], ["Ba", "4f", "1/3", "2/3", 0.0155], ["Ru", "4f", "1/3", "2/3", 0.6733], ["O", "2a", 0, 0, 0], ["O", "6h", 0.813, 0.626, 0.25], ["O", "12k", 0.4878, 0.9756, 0.6165]], "relaxed_in": "r²SCAN", "starting_structure": "a measured one from the Crystallography Open Database"}, "values": {"binding_energy_from_the_valence_band_top_eV": 773.85, "binding_energy_from_the_valence_band_top_by_site_eV": {"Ba1": 774.57, "Ba2": 773.29, "Ba3": 774.05}, "counted_from": "the valence band's top"}, "ground_state": {"method": "r²SCAN", "program": "dft", "energy_above_hull_meV_per_atom": 9, "magnetic_order": "antiferromagnetic"}, "notes_on_the_results": {"notes": ["The same calculation in plain r²SCAN gives a mean of 777.44 eV. Part of that difference is the core's own, and alike in all of the element's crystals.", "The hole leaves the supercell charged. The DFT code adds 0.26 eV for its periodic images, with the electrons' permittivity of 5.2 to 6.5 that it gives in PBEsol+U.", "The remaining notes are on the crystal's structure and ground state.", "The crystal lies 9 meV per atom above another structure of this formula, one built by analogy with a form of Ba₅Nb₂O₁₀, in space group C222_1.", "Without a U, the gap in r²SCAN of a compound with moments on an open d shell can be several times too narrow.", "The ground state leaves out spin–orbit coupling, which is strong on Ru, and can change or remove the moments, and with them the order and any gap."]}, "run_times": {"this_property": ["HSE06 single point (68 atoms, 8 k-points, spin-polarised): 2.6 min on 16 vCPUs (AMD EPYC).", "PBEsol+U DFPT permittivity and Born charges with their ground state (68 atoms, 24 k-points, 64-point k-mesh for the field's response in a reduced basis, spin-polarised): 53 min on 32 vCPUs (Intel Xeon).", "pydefect, image-charge correction: 1 s on 4 vCPUs (Intel Xeon).", "HSE06 ΔSCF core-level binding energy from a ground state and a core-hole run, 3 runs (136 atoms, 4 k-points, spin-polarised): 2.2 to 3.9 h each on 32 vCPUs (Intel Xeon), summing to 9.0 h.", "r²SCAN single point (68 atoms, 8 k-points, spin-polarised): 23 s on 16 vCPUs (AMD EPYC).", "r²SCAN ΔSCF core-level binding energy from a ground state and a core-hole run, 3 runs (136 atoms, 4 k-points, spin-polarised): 5.4 to 6.2 min each on 16 vCPUs (AMD EPYC), summing to 17 min.", "Together these used 321 vCPU-hours."]}}